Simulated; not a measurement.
{"formula": "Hf4FeIr3", "space_group": "I4/mmm", "property": "vacancy", "of": {"defect": "Fe vacancy", "charge": 0}, "method": {"name": "r²SCAN supercell, relaxed in a fixed cell", "program": "dft", "known_error": "In 25 pure metals the vacancy's energy was 0.3 eV from the measured one on average and up to 1.1 eV off; no alloy or metallic compound was checked, and of magnetic compounds only two oxides, whose O vacancies were 0.3 and 0.9 eV too high."}, "notes": ["It is in a ferromagnetic supercell of 48 atoms that repeats every 9.7 Å.", "In the compound the chemical potential of Fe is at most its element's, and wherever it is lower, the vacancy costs less by as much.", "The values leave out spin–orbit coupling.", "The remaining notes are on the crystal's structure and ground state.", "r²SCAN puts the magnetic metals Cr, Fe and Co too low in energy beside many of their compounds, so one that has been made can seem unstable, most of all where that element is among its competing phases.", "r²SCAN can give a metal moments that are too large, or that the real one lacks, and can choose the wrong order."], "caution": "The crystal's structure or ground state is in some doubt; see the notes after the results.", "structure": {"cell": {"a": 4.623, "c": 12.8}, "sites": [["Hf", "8g", 0, 0.5, 0.1237], ["Fe", "2a", 0, 0, 0], ["Ir", "2b", 0, 0, 0.5], ["Ir", "4e", 0, 0, 0.247]], "relaxed_in": "r²SCAN", "starting_structure": "a calculated one from the Alexandria database"}, "values": {"formation_energy_with_its_atom_put_in_its_element_eV": 0.35, "the_same_with_no_atom_moved_eV": 0.44, "element_as": "ferromagnetic bcc Fe (space group Im-3m)", "change_of_net_moment_muB": -2.3}, "ground_state": {"method": "r²SCAN", "program": "dft", "energy_above_hull_meV_per_atom": 46, "magnetic_order": "ferromagnetic", "kind_of_order_is_decided_in_this_method": false}, "notes_on_the_results": {"notes": ["Relaxing moves the nearest atoms: 8 Hf by 0.03 Å inwards; 6 Ir by 0.02 Å inwards on average.", "A learned potential (PET-OMat) gave DFT its first guess, and found no other low minimum by pushing the atoms around this vacancy.", "The remaining notes are on the crystal's structure and ground state.", "The magnetic order is undecided, since the lowest states are too close to rank with confidence."]}, "run_times": {"this_property": ["The learned potential PET-OMat, relaxations of a supercell with a vacancy (47 atoms, 1 defect position): 25 s on 16 vCPUs (AMD EPYC).", "r²SCAN relaxation in a fixed cell, 2 runs (3×3×3 k-mesh, spin-polarised, 5 steps): 96 s (48 atoms) and 3.0 min (47 atoms) on 16 vCPUs.", "r²SCAN single point, 3 runs (spin-polarised): from 88 s (8 atoms, 1,080 k-points) to 6.1 min (47 atoms, 180 k-points) on 16 vCPUs, summing to 9.6 min.", "r²SCAN single point (8 atoms, 162 k-points, spin-polarised): 29 s on 4 vCPUs (AMD EPYC).", "Together these used 3.9 vCPU-hours.", "Its runs, timed or not, include those on the perfect crystal, but not any shared ones behind its element's energy."]}}